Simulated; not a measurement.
{"formula": "Ba2PbB2S6", "space_group": "C2/m", "property": "electric field gradients and quadrupole couplings", "method": {"name": "r²SCAN+rVV10", "program": "dft", "known_error": "In our tests on 74 crystals, 83 quadrupole couplings of various elements lay typically 10% from the measured ones, and within 25% four times in five, though small ones can be far off."}, "notes": ["The gradients are for atoms at rest. Vzz is the tensor's principal value of largest size. A coupling is the size of eQVzz/h, for the isotope's tabulated quadrupole moment Q (Stone, IAEA, INDC(NDS)-0833, 2021). A site's number counts its element's sites in the structure's order.", "Spin–orbit coupling is left out, which can move the gradients at and beside Pb. In our tests it moved some heavy elements' by next to nothing, and Bi's in Bi₂Se₃ by over half.", "We haven't compared a gradient at Pb with measurement, so the known error doesn't cover it.", "The remaining notes are on the crystal's structure and ground state.", "With spin–orbit coupling a gap in r²SCAN+rVV10 is usually too narrow, so it needn't be nearer the real one than the gap without."], "caution": "The crystal's structure or ground state is in some doubt; see the notes after the results.", "structure": {"cell": {"a": 11.527, "b": 6.554, "c": 8.111, "beta": 118.07}, "sites": [["Ba", "4i", 0.206, 0, 0.7089], ["Pb", "2a", 0, 0, 0], ["B", "4i", 0.4621, 0, 0.2601], ["S", "4i", 0.2836, 0, 0.1525], ["S", "8j", 0.0537, 0.2621, 0.3156]], "relaxed_in": "r²SCAN+rVV10", "starting_structure": "a calculated one from the Alexandria database"}, "values": {"sites": {"Ba": {"Vzz_1e21_V_per_m2": 4.69, "asymmetry": 0.01, "isotope": "137Ba", "quadrupole_coupling_size_MHz": 26.8, "highest_NQR_line_MHz": 13.4}, "Pb": {"Vzz_1e21_V_per_m2": 27.5, "asymmetry": 0.39}, "B": {"Vzz_1e21_V_per_m2": 2.37, "asymmetry": 0.06, "Vzz_axis": "along c", "isotope": "11B", "quadrupole_coupling_size_MHz": 2.33, "highest_NQR_line_MHz": 1.16}, "S1": {"Vzz_1e21_V_per_m2": 10.1, "asymmetry": 0.74, "isotope": "33S", "quadrupole_coupling_size_MHz": 16.9, "highest_NQR_line_MHz": 9.19}, "S2": {"Vzz_1e21_V_per_m2": -8.39, "asymmetry": 0.76, "isotope": "33S", "quadrupole_coupling_size_MHz": 14.1, "highest_NQR_line_MHz": 7.68}}}, "ground_state": {"method": "r²SCAN+rVV10", "program": "dft", "energy_above_hull_meV_per_atom": 50, "magnetic_order": "none"}, "notes_on_the_results": {"notes": ["By Löwdin's projections, B's p orbital along the axis of Vzz holds 0.61 electrons, and the two across it 0.83 each on average. These counts move charge from anions to cations, so they compare only between sites with like neighbours, and to about 0.03 electron. In our tests such counts followed large changes of a gradient, but not always those of about 10%.", "The remaining notes are on the crystal's structure and ground state.", "Spin–orbit coupling narrows the gap in r²SCAN+rVV10 little, if at all. In our tests on such compounds of Pb, Bi or Po, that gap was typically 20 to 30% narrower than HSE06's, which may itself be too wide."]}, "run_times": {"this_property": ["r²SCAN+rVV10 single point with electric field gradients (11 atoms, 144 k-points): 13 s on 16 vCPUs (Intel Xeon).", "r²SCAN+rVV10 single point (11 atoms, 144 k-points): 16 s on 16 vCPUs (Intel Xeon).", "Together these used 7.7 vCPU-minutes."]}}